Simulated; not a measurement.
{"formula": "C7H7ClCuNO2", "space_group": "P2_1/c", "property": "band gap under pressure", "method": {"name": "r²SCAN+rVV10, from cells of slightly less and more volume with the shape and atoms relaxed, at 0 K", "program": "dft", "known_error": "In our tests of r²SCAN on nine mostly stiff crystals without moments, the gap's dE/d ln V was on average 1.0 eV from the measured one and its dE/dP 7 meV per GPa, though a soft crystal's error per GPa can be many times that."}, "notes": ["Its molecules, chains or layers are only weakly bound to one another, so the modulus, and any slope per GPa, is rough.", "The remaining notes are on the crystal's structure and ground state.", "r²SCAN binds monovalent Cu in halides too weakly against divalent Cu and the metal, by 0.3 to 0.5 eV for each Cu atom in our tests against measurement. So it makes the real CuCl, CuBr and CuI unstable, and halides with less Cu too stable.", "r²SCAN+rVV10 puts Cu's and Ag's filled d levels too high, so such a compound's gap is typically 0.6 to 1.1 eV too narrow, and can close."], "caution": "Some of these results are doubtful; see the notes after them.", "structure": {"cell": {"a": 3.655, "b": 15.549, "c": 13.325, "beta": 97}, "sites": [["N", "4e", 0.2457, 0.1623, 0.1113], ["H", "4e", -0.0047, 0.2555, 0.8267], ["H", "4e", 0.0729, 0.5942, 0.1784], ["H", "4e", 0.136, 0.1186, 0.7426], ["H", "4e", 0.1776, 0.5492, 0.3015], ["H", "4e", 0.2685, 0.0401, 0.2618], ["H", "4e", 0.4242, 0.23, -0.0063], ["H", "4e", 0.4261, 0.5548, 0.0521], ["Cu", "4e", 0.2536, 0.0551, 0.0321], ["C", "4e", 0.0309, 0.0831, 0.2498], ["C", "4e", 0.0912, 0.2439, 0.2529], ["C", "4e", 0.1279, 0.1657, 0.2039], ["C", "4e", 0.1674, 0.18, 0.7063], ["C", "4e", 0.2884, 0.184, 0.6111], ["C", "4e", 0.3262, 0.236, 0.067], ["C", "4e", 0.3755, 0.1041, 0.5601], ["O", "4e", 0.3166, 0.0332, 0.5964], ["O", "4e", 0.4813, 0.6139, 0.025], ["Cl", "4e", 0.3083, 0.5826, 0.5888]], "relaxed_in": "r²SCAN+rVV10", "starting_structure": "a measured one from the Crystallography Open Database"}, "values": {"gap_slope_with_pressure_meV_per_GPa": 30.9, "gap_slope_with_log_volume_eV": -0.52, "least_direct_gap_slope_with_log_volume_eV": -1.07, "hydrostatic_bulk_modulus_GPa": 16.7}, "ground_state": {"method": "r²SCAN+rVV10", "program": "dft", "energy_above_hull_meV_per_atom": 188, "band_gap_eV": 1.23, "magnetic_order": "none"}, "notes_on_the_results": {"notes": ["With 2% less and more volume (steps of 0.02 in ln V), and the shape and atoms relaxed, the pressure changes by +0.37 and −0.30 GPa, which is a bulk modulus of 16.7 GPa. Each 1% of volume changes a by 0.41%, b by 0.05% and c by 0.53%, and the angles too.", "The r²SCAN+rVV10 gap changes by +9 meV when squeezed and by −11 meV when stretched, so dE/d ln V is −0.52 eV and dE/dP is 30.9 meV per GPa.", "The least direct gap changes by +21 meV when squeezed and by −22 meV when stretched, so its dE/d ln V is −1.07 eV and its dE/dP is 64.2 meV per GPa.", "A slope of under 1 eV in the volume is within the method's error, so even its sign is unsure.", "The remaining notes are on the crystal's structure and ground state.", "Its volume ends 6% smaller than in the measured structure from which it began. The calculation leaves out thermal and zero-point expansion."]}, "run_times": {"this_property": ["r²SCAN+rVV10 relaxation in a fixed cell, 9 runs (76 atoms, 60 k-points): from 29 s (2 steps) to 1.8 min (9 steps) on 16 vCPUs, summing to 10 min.", "r²SCAN+rVV10 single point with band energies, 3 runs (76 atoms, bands at 27 k-points): from 19 s (12 k-points) to 22 s (16 k-points) on 16 vCPUs (AMD EPYC), summing to 62 s.", "Together these used 3.1 vCPU-hours."]}}